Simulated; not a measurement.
{"fragment": "CHOH", "formula": "CH2O", "face": "CsCl-type RuSi(110)", "about": "Part of a network of reactions for the thermal atomic layer deposition of RuSi on itself. The slab was cut from the crystal at rev-vdW-DF2's lattice (a = 2.931 Å), and is 6.3 Å thick, with its lowest 50% of atoms held and Ru and Si outermost. In rev-vdW-DF2 it had the lowest surface energy of 8 endings of 5 low-index faces that aren't polar, each in its smallest cell, at chemical potentials midway between those of the film's equilibria with its two neighbouring solids. In rev-vdW-DF2's tests of this slab with Cl, CO and an adatom, a finer k-mesh than the energies' moved an energy of adsorption by up to 0.03 eV (1.5%), a wider cell (where the site was the same) by 0.02 eV (1.1%), and more held layers by 0.04 eV (2.2%), where the percentages are of those energies' mean size. The film is taken to be this form of the crystal, though it may grow in another, or be amorphous.", "method": "Plane-wave PAW DFT. rev-vdW-DF2 made the structures and vibrations, from starts that learned potentials proposed, and r²SCAN+rVV10, optB88-vdW and RPBE are single points on those structures. optB88-vdW is close kin to rev-vdW-DF2, so their agreement shows little, and RPBE has no dispersion, so it binds large fragments too weakly. A star marks what is adsorbed. Each fragment is alone in its cell on a clean face, where a film that grows is crowded and rough. Energies are electronic, with no zero-point energy unless they say so. The slab is Ru32Si32, with its lowest 32 atoms held, in a cell of 0.97 nm² by 22.5 Å, with a dipole correction. Its k-mesh is 2×2 shifted for structures and 3×3 for energies, which are extrapolated from a Gaussian smearing of 0.2 eV. Each energy had a search for lower electronic states. rev-vdW-DF2's also tested for a magnet, and the other methods have spin only where it found one. Free molecules and solids were relaxed in rev-vdW-DF2 too, in cells and meshes of their own, and each method has one cutoff for them and the slab. Atoms count as bonded within 1.22 times the sum of their covalent radii plus 0.1 Å, and hollows of different stacking aren't told apart. Wavenumbers are with the slab held still, so by the reduced mass the stretch of a bond to one of its atoms is too low, by up to about half where that atom is much the lighter.", "search": "The learned potential PET-MAD relaxed 40 starts, which were made by docking it at random sites. It then tried 16 changes to the lowest. Another learned potential relaxed 96 more starts. DFT relaxed 4 of the proposed structures.", "known_errors": ["Against 9 binding energies of H, O and small molecules on Ru, Rh and Ir, derived from measurements, the mean absolute error was 0.33 eV (29% of the mean size) in rev-vdW-DF2, 0.49 (43%) in r²SCAN+rVV10, 0.33 (29%) in optB88-vdW and 0.29 (25%) in RPBE. In rev-vdW-DF2, all of them were too strong. RPBE's error is mostly that of NH₃ and two alkanes, which it binds too weakly or not at all. In rev-vdW-DF2, 7 differences between them of over 0.2 eV (0.61 on average) were 25% off, and 100% had the right sign. So rev-vdW-DF2 missed our pass mark (0.2 eV and 25%, with differences under 50% off and 85% right in sign). Trends between faces are barely tested. No measured case had a halogen, a precursor or a large ligand, or was on Mo or a compound.", "A random 75 early fragments were searched again, about three times as hard and from another seed. In rev-vdW-DF2 that found a state over 0.1 eV lower (3% of a mean formation energy) in 6 of them, by at most 0.8 eV. The larger ones among them had had about 50 to 65 starts on PET-MAD, where later ones have 112."], "formation_energy_eV": {"reaction": "CH4(g) + H2O(g) → CHOH* + 2 H2(g)", "rev-vdW-DF2": 1.64, "r²SCAN+rVV10": 1.82, "optB88-vdW": 1.64, "RPBE": 2.25, "range": "0.61 eV, 33% of their mean size (0.18 eV without RPBE)", "signs": "agree"}, "in_rev-vdW-DF2": {"bonded": "C to 1 Ru", "bonds_to_the_slab_Å": {"C1–Ru(s)": [1.96]}, "own_bonds_Å": {"C1–H2": 1.1, "C1–O3": 1.32, "O3–H4": 0.99}, "bader_charge_e": -0.01, "bader_charges_e": {"C1": 0.46, "H2": 0.06, "O3": -1.07, "H4": 0.54}, "work_function_eV": {"clean": 5.14, "with_it": 4.91}, "d_band_centre_of_the_bonded_atoms_when_clean_eV": -1.33, "largest_move_of_a_slab_atom_Å": 0.19, "wavenumbers_cm-1": "66 95 141 302 554 643 940 1181 1245 1393 2958 3260", "poses_and_their_eV_above_it_on_the_structures_mesh": [["C to 1 Ru", 0.0], ["C to 1 Ru", 0.08], ["C to 1 Ru and 1 Si; O to 1 Ru", 0.44]], "structure_Å": "C1 0.00 0.00 2.00; H2 -0.52 -0.75 2.62; O3 0.58 0.86 2.82; H4 1.06 1.54 2.28; Ru(s) -0.01 -0.02 0.04"}, "run_times": ["a search for a fragment's poses with the learned potential PET-MAD (68 atoms): 176 s on 16 vCPUs (AMD EPYC).", "relaxations with a learned potential, and not DFT (68 atoms): 14 s on one shared H100.", "rev-vdW-DF2 relaxation of a slab, 5 runs (64 to 68 atoms): 22 to 85 s each on 16 vCPUs (AMD EPYC).", "rev-vdW-DF2 single point on a slab, with a search for lower electronic states, 3 runs (64 to 68 atoms): 13 to 201 s each on 16 vCPUs (AMD EPYC).", "r²SCAN+rVV10 single point on a slab, with a search for lower electronic states, 2 runs (64 to 68 atoms): 57 to 135 s each on 16 vCPUs (AMD EPYC, Intel Xeon).", "optB88-vdW single point on a slab, with a search for lower electronic states, 2 runs (64 to 68 atoms): 25 to 45 s each on 16 vCPUs (AMD EPYC).", "RPBE single point on a slab, with a search for lower electronic states, 2 runs (64 to 68 atoms): 15 to 32 s each on 16 vCPUs (AMD EPYC).", "rev-vdW-DF2 force constants of an adsorbate by finite differences in the DFT code (68 atoms): 358 s on 16 vCPUs (AMD EPYC)."]}